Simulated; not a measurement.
{"formula": "CaMgGeO4", "space_group": "Pnma", "property": "orbital make-up of the electronic states", "method": {"name": "r²SCAN, with Löwdin's projections of the states", "program": "our DFT code", "known_error": "In our tests on 61 crystals, our DFT code and VASP agreed within 0.05 eV on a centre and 1 point on a share nine times in ten, but another choice of orbitals often changes a share by 10 to 60% of itself, and typically moves a centre by 0.1 eV, or by 0.3 for an early metal's d and 0.7 for a metal's p."}, "notes": ["Our DFT code projects the states on free atoms' orbitals, made orthogonal by Löwdin's method, and our own script averages over energy, so counts and shares are approximate.", "A shell's centre is the mean energy of the middle 80% of its filled states, over all its element's atoms, and its marks are the means around their 10% and 90% points. Its count includes its share of the bonds, so a formally empty shell has one too.", "What a shell has below the lowest energy that is counted, as in the 2s bands of N, O and F, is left out, so its count can be short.", "Energies are from the valence-band top, and states are counted down to −12 eV, or −17 for Ge 4s. A shell may have gaps between its marks, so its centre is a mean and needn't be a level. Weight in a distant band can pull a mark far out, and the centre too.", "The shares of the highest filled and the lowest empty state are means over any states that are degenerate with them. Those within 0.3 eV can differ, since a flatter band nearby can outweigh that state.", "The empty d shell of Ca is projected on for the shares, and not for the counts.", "The d shell of Ca is wide enough to take in part of the neighbours' states, so its weight in the filled states can be too high.", "The remaining notes are on the crystal's structure and ground state.", "The gap in r²SCAN is typically 20 to 30% too narrow, by our tests."], "caution": "Some of these results are doubtful; see the notes after them.", "values": {"filled_shells": {"Ge 4s": {"electrons_per_atom": 0.5, "centre_eV": -5.97, "lower_mark_eV": -6.2, "upper_mark_eV": -5.7}, "Ge 4p": {"electrons_per_atom": 1.0, "centre_eV": -3.2, "lower_mark_eV": -3.9, "upper_mark_eV": -2.2}, "O 2p": {"electrons_per_atom": 5.2, "centre_eV": -1.55, "lower_mark_eV": -4.1, "upper_mark_eV": -0.3}}, "shares_within_0.3_eV_of_the_valence_band_top_percent": {"O 2p": 96, "Ca 3d": 2, "the rest": 2}, "shares_within_0.3_eV_of_the_conduction_band_bottom_percent": {"Ge 4s": 14, "O 2p": 12, "Ca 3d": 2, "Ge 4p": 2, "the rest": 70}, "shares_of_the_highest_filled_state_percent": {"O 2p": 98, "the rest": 2}, "shares_of_the_lowest_empty_state_percent": {"Ge 4s": 13, "O 2p": 9, "Ca 3d": 2, "Ge 4p": 1, "the rest": 74}}, "structure": {"cell": {"a": 11.241, "b": 6.379, "c": 4.993}, "sites": [["Ca", "4c", 0.2255, 0.25, 0.488], ["Mg", "4a", 0, 0, 0], ["Ge", "4c", 0.42, 0.25, 0.9214], ["O", "4c", 0.0577, 0.25, 0.7559], ["O", "4c", 0.4209, 0.25, 0.2693], ["O", "8d", 0.1474, 0.5319, 0.2645]], "relaxed_in": "r²SCAN", "starting_structure": "a calculated one from the Materials Project"}, "ground_state": {"method": "r²SCAN", "program": "our DFT code", "energy_above_hull_meV_per_atom": 0, "magnetic_order": "none"}, "notes_on_the_results": {"notes": ["The rest of the states lies in shells that aren't named, such as most elements' outer s, or in no orbital, as between the atoms. At the conduction-band bottom it is so large that the named shells are a poor description. Most metals' empty p shells aren't projected on, so their neighbours' counts and shares take in part of that weight."]}, "run_times": {"this_property": ["Our DFT code, r²SCAN single point with density of states, 2 runs (28 atoms, 60 k-points, 495-point k-mesh for the density of states): 33 to 36 s each on 16 vCPUs (AMD EPYC).", "Of these, the runs added for the analysis of the shells (methods run: r²SCAN) used 8.8 vCPU-minutes.", "Of these, the runs added for the analysis of the band edges (methods run: r²SCAN) used 9.6 vCPU-minutes.", "A calculation may also rest on runs that weren't added for it."]}}